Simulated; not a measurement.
{"formula": "LiCmMo2O8", "space_group": "I-4", "property": "relaxed structure and formation energy", "method": {"name": "r²SCAN", "program": "dft", "known_error": "On compounds of Pa to Cm in our tests, with or without rVV10, it missed over 50 measured formation enthalpies by 0.07 to 0.08 eV per atom and 147 volumes by 2.2% on average."}, "notes": ["DFT took every step of the relaxation. No distortion of lower symmetry was looked for, except any that an order of spins or orbitals brings, so the crystal may be unstable against one.", "The values with spin–orbit coupling rest on a further run, with no atom moved and the spins started along c. All the others leave it out. With Pa to Cm we haven't tested the coupling's effect on the formation energy against measurement, and it can differ much between functionals and between programs.", "The hull is built from a list of measured and predicted phases of these elements, in the same method. Most of those were relaxed by a learned potential and then loosely by DFT, which in a few left the potential's cell as it was.", "In our tests the cohesive energies of 22 transition metals missed by 0.4 eV per atom on average, and a compound carries its elements' errors in proportion.", "In our tests the cohesive energies of Th to Cm missed by up to 1 eV per atom.", "The density takes Cm's mass number as 247.", "A label such as Mo1 counts that element's sites, in the structure's order.", "The formation energy is relative to bcc Li, antiferromagnetic distorted double hcp Cm, bcc Mo and O₂ molecules.", "Nearly all the compounds of Cm from which the hull is built are copies of like elements' compounds, so a missing competing phase is likelier than usual.", "Curium has no stable isotope, so this crystal is radioactive.", "Its gap is called direct or indirect in the zone of the magnetic cell, which is twice as large as the crystal's primitive cell and folds its bands.", "In a wide-gap oxide of Ti, V, Nb, Ta, Mo or W, the gap in r²SCAN is typically 0 to 15% below the measured edge of absorption, by our tests.", "With spin–orbit coupling a gap in r²SCAN is usually too narrow, so it needn't be nearer the real one than the gap without.", "r²SCAN can choose the wrong magnetic order, or give one to a crystal that really has none."], "values": {"formation_energy_eV_per_atom": -2.547, "energy_above_hull_meV_per_atom": 8, "cohesive_energy_eV_per_atom": 5.83, "band_gap_eV": 3.09, "gap_is_direct": false, "least_direct_gap_eV": 3.12, "density_g_per_cm3": 6.21, "volume_Å3_per_atom": 12.78, "magnetic_order": "antiferromagnetic", "kind_of_order_is_decided_in_this_method": true, "net_moment_μB_per_formula_unit": 0.0, "formation_energy_with_spin_orbit_eV_per_atom": -2.54, "band_gap_with_spin_orbit_eV": 2.61, "dimensions_of_bonding": 3, "is_polar": false, "nearest_neighbours_Å": {"Mo–O": 1.78, "Cm–O": 2.42, "Li–O": 2.42}, "neighbours": {"Li": "8 O (4 at 2.42 and 4 at 2.47 Å) [LiO₈ triangular dodecahedron]", "Cm": "8 O (4 at 2.42 and 4 at 2.45 Å) [CmO₈ triangular dodecahedron]", "Mo1": "4 O at 1.78 Å [MoO₄ tetrahedron]", "Mo2": "4 O at 1.78 Å [MoO₄ tetrahedron, angles 107 to 115°]", "O1": "1 Mo at 1.78 Å, 1 Li at 2.42 Å and 1 Cm at 2.45 Å", "O2": "1 Mo at 1.78 Å, 1 Cm at 2.42 Å and 1 Li at 2.47 Å"}, "shortest_distances_of_other_pairs_Å": {"Li–Mo": 3.69, "Cm–Mo": 3.69, "Li–Cm": 3.84, "Mo–Mo": 3.84}, "lowest_mixture_of_other_formulas": [{"formula": "Cm2Mo3O12", "space_group": "C2/c", "share_of_atoms": 0.708, "formation_energy_eV_per_atom": -2.65, "structure_is_by_analogy": true}, {"formula": "Li2MoO4", "space_group": "R-3", "share_of_atoms": 0.292, "formation_energy_eV_per_atom": -2.323, "structure_is_from": "the Materials Project"}], "energy_above_that_mixture_meV_per_atom": 8}, "structure": {"cell": {"a": 5.219, "c": 11.263}, "sites": [["Li", "2a", 0, 0, 0], ["Cm", "2c", 0, 0.5, 0.25], ["Mo", "2b", 0, 0, 0.5], ["Mo", "2d", 0, 0.5, 0.75], ["O", "8g", 0.152, 0.2554, 0.8346], ["O", "8g", 0.1518, 0.7602, 0.4129]], "relaxed_in": "r²SCAN", "before_relaxation": {"source": "a guess, made by putting other elements into another crystal's structure, with its cell estimated from like compounds, by learned potentials and a fit to DFT's volumes", "space_group": "I-4", "cell": {"a": 5.253, "c": 11.338}, "sites": [["Li", "2a", 0, 0, 0], ["Cm", "2c", 0, 0.5, 0.25], ["Mo", "2b", 0, 0, 0.5], ["Mo", "2d", 0, 0.5, 0.75], ["O", "8g", 0.1479, 0.2549, 0.8344], ["O", "8g", 0.1521, 0.7621, 0.4134]]}}, "notes_on_the_results": {"notes": ["Through its 8 O, Li shares edges with 4 Cm, and corners with 8 Mo. Through its 8 O, Cm shares edges with 4 Li, and corners with 8 Mo. Through its 4 O, each Mo shares corners with 4 Li and 4 Cm.", "Another structure of this formula, one built by analogy with a form of LiSmMo₂O₈, in space group P2/c, lies 18 meV per atom above the crystal.", "The relaxed crystal is itself among the listed phases, one built by analogy with a form of LiCeMo₂O₈."]}, "run_times": {"relaxation_and_ground_state": ["r²SCAN single point, 5 runs (spin-polarised): from 16 s (12 atoms, 36 k-points, light settings) to 30 s (12 atoms, 75 k-points) on 4 vCPUs, summing to 1.8 min.", "r²SCAN single point (24 atoms, 32 k-points, spin-polarised, light settings): 18 s on 16 vCPUs (Intel Xeon).", "r²SCAN relaxation, 4 runs (spin-polarised): from 41 s (12 atoms, 245 k-points, 2 steps) to 87 s (24 atoms, 128 k-points, 2 steps) on 16 vCPUs (Intel Xeon), summing to 4.3 min.", "r²SCAN single point with band energies, 3 runs (24 atoms, spin-polarised): from 26 s (3×3×3 k-mesh, bands at 12 k-points) to 2.0 min (128 k-points, bands at 77 k-points) on 16 vCPUs (Intel Xeon), summing to 3.5 min.", "r²SCAN+SOC single point with band energies, 2 runs (24 atoms, 3×3×3 k-mesh): 2.4 min (bands at 12 k-points) and 9.2 min (with a search for the band edges over many further k-points) on 16 vCPUs.", "Together these used 5.4 vCPU-hours."]}}